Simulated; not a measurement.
{"formula": "AsPO5", "space_group": "P2_12_12_1", "property": "Raman spectrum", "method": {"name": "harmonic modes at Γ, from force constants, Born charges and Raman tensors by perturbation theory in r²SCAN, with Placzek's formula for a powder's areas at 532 nm and 300 K, off resonance", "program": "The DFT code, with our own scripts for the modes, their symmetries and their areas", "known_error": "In our tests on 40 insulators, half of 110 measured Raman lines were met within 1.4%, and nine in ten within 7%; the line of largest area was the one that is measured strongest in 8 of 10 crystals (whose spectra we took from memory), and no efficiency was set against a measured one."}, "notes": ["Strongest means of largest area. Widths aren't calculated, and a narrow line may stand taller.", "Only a few kinds of bond are examined in naming a mode's motion, so it may also stretch others.", "Polar modes are given at their transverse frequencies, with only the Raman area that is scattered within about 15 cm⁻¹ of those. Their longitudinal and oblique waves scatter at other frequencies, and are left out of the lines, the total and the shares.", "Stability away from Γ wasn't calculated.", "The remaining notes are on the crystal's structure and ground state.", "The gap in r²SCAN is typically 20 to 30% too narrow, by our tests."], "caution": "Some of these results are doubtful; see the notes after them.", "values": {"lines_allowed_by_symmetry": 81, "strongest_line_cm-1": 521, "strongest_line_percent_of_area": 24, "strongest_line_efficiency_1e-9_per_cm_per_sr": 110, "total_efficiency_1e-9_per_cm_per_sr": 450, "lines": [{"frequency_cm-1": 52, "symmetry": "A", "area_percent_of_strongest": 11, "kinetic_energy_and_motion": "O 59%, As 22%, P 19%; shifts PO₄ groups"}, {"frequency_cm-1": 102, "symmetry": "A", "area_percent_of_strongest": 22, "kinetic_energy_and_motion": "O 91%"}, {"frequency_cm-1": 106, "symmetry": "B3", "area_percent_of_strongest": 5, "kinetic_energy_and_motion": "O 94%"}, {"frequency_cm-1": 159, "symmetry": "B1", "area_percent_of_strongest": "<1", "kinetic_energy_and_motion": "O 74%, P 18%; shifts PO₄ groups"}, {"frequency_cm-1": 166, "symmetry": "A", "area_percent_of_strongest": "<1", "kinetic_energy_and_motion": "As 59%, O 32%"}, {"frequency_cm-1": 181, "symmetry": "B2", "area_percent_of_strongest": "<1", "kinetic_energy_and_motion": "O 74%, As 16%"}, {"frequency_cm-1": 192, "symmetry": "B1", "area_percent_of_strongest": "<1", "kinetic_energy_and_motion": "As 50%, O 43%"}, {"frequency_cm-1": 202, "symmetry": "B2", "area_percent_of_strongest": 1, "kinetic_energy_and_motion": "O 51%, As 41%"}, {"frequency_cm-1": 226, "symmetry": "B3", "area_percent_of_strongest": "<1", "kinetic_energy_and_motion": "As 76%, O 21%"}, {"frequency_cm-1": 228, "symmetry": "B2", "area_percent_of_strongest": "<1", "kinetic_energy_and_motion": "O 79%"}, {"frequency_cm-1": 244, "symmetry": "A", "area_percent_of_strongest": 2, "kinetic_energy_and_motion": "As 48%, O 46%"}, {"frequency_cm-1": 250, "symmetry": "B1", "area_percent_of_strongest": "<1", "kinetic_energy_and_motion": "O 64%, As 19%, P 17%"}, {"frequency_cm-1": 255, "symmetry": "B3", "area_percent_of_strongest": "<1", "kinetic_energy_and_motion": "O 83%"}, {"frequency_cm-1": 259, "symmetry": "B2", "area_percent_of_strongest": "<1", "kinetic_energy_and_motion": "O 52%, As 25%, P 23%; shifts PO₄ groups"}, {"frequency_cm-1": 259, "symmetry": "A", "area_percent_of_strongest": 1, "kinetic_energy_and_motion": "O 70%, P 16%"}, {"frequency_cm-1": 269, "symmetry": "B1", "area_percent_of_strongest": "<1", "kinetic_energy_and_motion": "O 75%, As 15%; turns PO₄ groups"}, {"frequency_cm-1": 271, "symmetry": "B3", "area_percent_of_strongest": "<1", "kinetic_energy_and_motion": "O 74%, P 18%"}, {"frequency_cm-1": 278, "symmetry": "A", "area_percent_of_strongest": 6, "kinetic_energy_and_motion": "As 43%, O 37%, P 20%"}, {"frequency_cm-1": 287, "symmetry": "B3", "area_percent_of_strongest": "<1", "kinetic_energy_and_motion": "O 71%, P 22%; shifts PO₄ groups"}, {"frequency_cm-1": 288, "symmetry": "A", "area_percent_of_strongest": 3, "kinetic_energy_and_motion": "O 78%, As 16%"}, {"frequency_cm-1": 293, "symmetry": "B2", "area_percent_of_strongest": "<1", "kinetic_energy_and_motion": "O 81%"}, {"frequency_cm-1": 298, "symmetry": "B3", "area_percent_of_strongest": "<1", "kinetic_energy_and_motion": "O 67%, As 32%"}, {"frequency_cm-1": 308, "symmetry": "B1", "area_percent_of_strongest": "<1", "kinetic_energy_and_motion": "O 86%; turns PO₄ groups"}, {"frequency_cm-1": 323, "symmetry": "A", "area_percent_of_strongest": "<1", "kinetic_energy_and_motion": "O 80%, As 20%"}, {"frequency_cm-1": 337, "symmetry": "B1", "area_percent_of_strongest": "<1", "kinetic_energy_and_motion": "As 67%, O 29%"}, {"frequency_cm-1": 340, "symmetry": "B3", "area_percent_of_strongest": "<1", "kinetic_energy_and_motion": "As 61%, O 36%"}, {"frequency_cm-1": 346, "symmetry": "B2", "area_percent_of_strongest": "<1", "kinetic_energy_and_motion": "As 61%, O 33%"}, {"frequency_cm-1": 354, "symmetry": "B1", "area_percent_of_strongest": "<1", "kinetic_energy_and_motion": "O 86%"}, {"frequency_cm-1": 392, "symmetry": "B2", "area_percent_of_strongest": "<1", "kinetic_energy_and_motion": "O 80%, As 18%"}, {"frequency_cm-1": 400, "symmetry": "B2", "area_percent_of_strongest": "<1", "kinetic_energy_and_motion": "O 94%"}, {"frequency_cm-1": 408, "symmetry": "B3", "area_percent_of_strongest": "<1", "kinetic_energy_and_motion": "O 89%; bends PO₄ groups"}, {"frequency_cm-1": 410, "symmetry": "B1", "area_percent_of_strongest": "<1", "kinetic_energy_and_motion": "O 96%; turns PO₄ groups"}, {"frequency_cm-1": 417, "symmetry": "B3", "area_percent_of_strongest": "<1", "kinetic_energy_and_motion": "O 90%"}, {"frequency_cm-1": 423, "symmetry": "A", "area_percent_of_strongest": 39, "kinetic_energy_and_motion": "O 88%; bends PO₄ groups"}, {"frequency_cm-1": 426, "symmetry": "A", "area_percent_of_strongest": 40, "kinetic_energy_and_motion": "O 85%"}, {"frequency_cm-1": 440, "symmetry": "A", "area_percent_of_strongest": 12, "kinetic_energy_and_motion": "O 78%; stretches As–O"}, {"frequency_cm-1": 444, "symmetry": "B1", "area_percent_of_strongest": "<1", "kinetic_energy_and_motion": "O 91%; bends PO₄ groups"}, {"frequency_cm-1": 444, "symmetry": "B2", "area_percent_of_strongest": "<1", "kinetic_energy_and_motion": "O 90%; bends PO₄ groups"}, {"frequency_cm-1": 458, "symmetry": "B1", "area_percent_of_strongest": "<1", "kinetic_energy_and_motion": "O 73%, P 16%"}, {"frequency_cm-1": 469, "symmetry": "B2", "area_percent_of_strongest": "<1", "kinetic_energy_and_motion": "O 83%"}, {"frequency_cm-1": 487, "symmetry": "B3", "area_percent_of_strongest": 4, "kinetic_energy_and_motion": "O 79%"}, {"frequency_cm-1": 496, "symmetry": "A", "area_percent_of_strongest": 1, "kinetic_energy_and_motion": "O 76%, P 21%; bends PO₄ groups"}, {"frequency_cm-1": 514, "symmetry": "B3", "area_percent_of_strongest": "<1", "kinetic_energy_and_motion": "O 69%, P 29%; bends PO₄ groups"}, {"frequency_cm-1": 521, "symmetry": "A", "area_percent_of_strongest": 100, "kinetic_energy_and_motion": "O 89%"}, {"frequency_cm-1": 523, "symmetry": "B2", "area_percent_of_strongest": "<1", "kinetic_energy_and_motion": "O 59%, P 30%"}, {"frequency_cm-1": 531, "symmetry": "B1", "area_percent_of_strongest": "<1", "kinetic_energy_and_motion": "O 55%, P 29%, As 16%"}, {"frequency_cm-1": 534, "symmetry": "B3", "area_percent_of_strongest": "<1", "kinetic_energy_and_motion": "O 70%, As 16%"}, {"frequency_cm-1": 536, "symmetry": "B2", "area_percent_of_strongest": 1, "kinetic_energy_and_motion": "O 65%, P 24%; bends PO₄ groups"}, {"frequency_cm-1": 541, "symmetry": "B3", "area_percent_of_strongest": 4, "kinetic_energy_and_motion": "O 81%; bends PO₄ groups"}, {"frequency_cm-1": 546, "symmetry": "B1", "area_percent_of_strongest": "<1", "kinetic_energy_and_motion": "O 74%, P 21%; bends PO₄ groups"}, {"frequency_cm-1": 547, "symmetry": "A", "area_percent_of_strongest": 6, "kinetic_energy_and_motion": "O 63%, P 29%; bends PO₄ groups"}, {"frequency_cm-1": 559, "symmetry": "B2", "area_percent_of_strongest": "<1", "kinetic_energy_and_motion": "O 71%, As 17%; bends PO₄ groups"}, {"frequency_cm-1": 559, "symmetry": "B1", "area_percent_of_strongest": "<1", "kinetic_energy_and_motion": "O 65%, As 23%"}, {"frequency_cm-1": 603, "symmetry": "B1", "area_percent_of_strongest": "<1", "kinetic_energy_and_motion": "O 91%"}, {"frequency_cm-1": 605, "symmetry": "A", "area_percent_of_strongest": 93, "kinetic_energy_and_motion": "O 79%; bends PO₄ groups"}, {"frequency_cm-1": 606, "symmetry": "B3", "area_percent_of_strongest": "<1", "kinetic_energy_and_motion": "O 84%; bends PO₄ groups"}, {"frequency_cm-1": 608, "symmetry": "B2", "area_percent_of_strongest": 4, "kinetic_energy_and_motion": "O 90%; bends PO₄ groups"}, {"frequency_cm-1": 673, "symmetry": "B2", "area_percent_of_strongest": 7, "kinetic_energy_and_motion": "O 73%, P 23%; bends PO₄ groups"}, {"frequency_cm-1": 674, "symmetry": "A", "area_percent_of_strongest": 5, "kinetic_energy_and_motion": "O 68%, P 25%; bends PO₄ groups"}, {"frequency_cm-1": 682, "symmetry": "B1", "area_percent_of_strongest": 11, "kinetic_energy_and_motion": "O 75%, P 22%; bends PO₄ groups"}, {"frequency_cm-1": 708, "symmetry": "B3", "area_percent_of_strongest": "<1", "kinetic_energy_and_motion": "O 79%; bends PO₄ groups"}, {"frequency_cm-1": 781, "symmetry": "A", "area_percent_of_strongest": "<1", "kinetic_energy_and_motion": "O 92%; stretches As–O"}, {"frequency_cm-1": 784, "symmetry": "B3", "area_percent_of_strongest": "<1", "kinetic_energy_and_motion": "O 88%; stretches As–O"}, {"frequency_cm-1": 839, "symmetry": "B1", "area_percent_of_strongest": "<1", "kinetic_energy_and_motion": "O 91%; stretches As–O"}, {"frequency_cm-1": 841, "symmetry": "B2", "area_percent_of_strongest": "<1", "kinetic_energy_and_motion": "O 91%; stretches As–O"}, {"frequency_cm-1": 956, "symmetry": "A", "area_percent_of_strongest": 6, "kinetic_energy_and_motion": "O 61%, P 38%; stretches P–O antisymmetrically"}, {"frequency_cm-1": 963, "symmetry": "B1", "area_percent_of_strongest": "<1", "kinetic_energy_and_motion": "O 64%, P 36%; stretches P–O antisymmetrically"}, {"frequency_cm-1": 966, "symmetry": "B2", "area_percent_of_strongest": "<1", "kinetic_energy_and_motion": "O 66%, P 34%; stretches P–O antisymmetrically"}, {"frequency_cm-1": 978, "symmetry": "B3", "area_percent_of_strongest": "<1", "kinetic_energy_and_motion": "O 63%, P 36%; stretches P–O antisymmetrically"}, {"frequency_cm-1": 982, "symmetry": "A", "area_percent_of_strongest": 2, "kinetic_energy_and_motion": "O 66%, P 34%; stretches P–O antisymmetrically"}, {"frequency_cm-1": 1000, "symmetry": "B3", "area_percent_of_strongest": "<1", "kinetic_energy_and_motion": "O 92%; stretches P–O"}, {"frequency_cm-1": 1004, "symmetry": "B2", "area_percent_of_strongest": "<1", "kinetic_energy_and_motion": "O 82%, P 16%; stretches P–O"}, {"frequency_cm-1": 1015, "symmetry": "B1", "area_percent_of_strongest": "<1", "kinetic_energy_and_motion": "O 75%, P 23%; stretches P–O"}, {"frequency_cm-1": 1018, "symmetry": "B1", "area_percent_of_strongest": 1, "kinetic_energy_and_motion": "O 81%, P 19%; stretches P–O"}, {"frequency_cm-1": 1020, "symmetry": "A", "area_percent_of_strongest": 3, "kinetic_energy_and_motion": "O 70%, P 29%; stretches P–O antisymmetrically"}, {"frequency_cm-1": 1041, "symmetry": "B2", "area_percent_of_strongest": 1, "kinetic_energy_and_motion": "O 74%, P 25%; stretches P–O antisymmetrically"}, {"frequency_cm-1": 1053, "symmetry": "B3", "area_percent_of_strongest": "<1", "kinetic_energy_and_motion": "O 64%, P 36%; stretches P–O antisymmetrically"}, {"frequency_cm-1": 1057, "symmetry": "A", "area_percent_of_strongest": 5, "kinetic_energy_and_motion": "O 89%; stretches P–O"}, {"frequency_cm-1": 1111, "symmetry": "B2", "area_percent_of_strongest": 2, "kinetic_energy_and_motion": "O 70%, P 30%; stretches P–O antisymmetrically"}, {"frequency_cm-1": 1119, "symmetry": "B1", "area_percent_of_strongest": 2, "kinetic_energy_and_motion": "O 68%, P 31%; stretches P–O antisymmetrically"}, {"frequency_cm-1": 1177, "symmetry": "B3", "area_percent_of_strongest": "<1", "kinetic_energy_and_motion": "O 64%, P 36%; stretches P–O antisymmetrically"}], "optical_modes_by_where_symmetry_allows_them": {"Raman": "21A", "Raman and infrared": "20B1 + 20B2 + 20B3"}, "mean_electronic_permittivity": 3.08}, "structure": {"cell": {"a": 4.549, "b": 8.181, "c": 8.471}, "sites": [["As", "4a", 0.1229, 0.1501, 0.4017], ["P", "4a", 0.1121, 0.534, 0.7828], ["O", "4a", 0.0436, 0.5037, 0.9597], ["O", "4a", 0.0886, 0.82, 0.0394], ["O", "4a", 0.1571, 0.5964, 0.2465], ["O", "4a", 0.1636, 0.0206, 0.8216], ["O", "4a", 0.2136, 0.7117, 0.7521]], "relaxed_in": "r²SCAN", "starting_structure": "a measured one from the Crystallography Open Database"}, "ground_state": {"method": "r²SCAN", "program": "dft", "energy_above_hull_meV_per_atom": 0, "magnetic_order": "none"}, "notes_on_the_results": {"notes": ["The line at 605 cm⁻¹ is 93% as strong as the strongest, so a small error could make them change places.", "In the vibration at 521 cm⁻¹, with the largest move of an atom taken as 0.1 Å, the first-order changes of length include −0.03 to +0.05 Å for As–O (1.76 to 1.85 Å long, and changing most at 1.76).", "For the three strongest lines, the sites with at least 15% of the kinetic energy are: O2 (52%) in the A line at 521 cm⁻¹; O5 (38%) and O1 (37%) in the A line at 605 cm⁻¹; O3 (57%) in the A line at 426 cm⁻¹. An element's sites are numbered in the structure's order.", "The remaining notes are on the crystal's structure and ground state.", "An estimate puts this formula's other structure higher. It rests on a stored DFT result in the DFT code's r²SCAN+rVV10, shifted by a fit to the scale of the DFT code's r²SCAN. Only the shift depends on a structure that a learned potential relaxed."]}, "run_times": {"this_property": ["r²SCAN DFPT Γ-point phonons, permittivity and Born charges with their ground state (28 atoms, 45 k-points, further k-points of its own for the field's response): 99 s on 16 vCPUs (AMD EPYC).", "r²SCAN DFPT Raman tensors and χ⁽²⁾ with their ground state (28 atoms, 16 k-points, 45-point k-mesh for the density and further k-points of its own for the field's response): 1.9 min on 16 vCPUs (AMD EPYC).", "Together these used 57 vCPU-minutes."]}}